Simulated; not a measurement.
{"formula": "Cu3TiO4", "space_group": "C2/m", "property": "Bader charges", "method": {"name": "r²SCAN+U (U = 3 eV on Cu and 1.4 eV on Ti), with Bader's analysis of the density", "program": "our DFT code", "known_error": "In our tests on over 100 crystals, our DFT code's and VASP's mean charges of an element differed by 0.01 e in the median, and by about 0.3 e at most, in perchlorates, where our DFT code's match a calculation with all the electrons."}, "notes": ["Sites are numbered by element in the order of the structure's list, and are given only where an element's atoms differ by 0.05 e or more.", "A Bader charge is not an oxidation state: in a salt it's usually smaller, and in an alloy it also counts how the atoms share the space.", "Our own script averages the atoms' charges, and gives any maximum of the density on a bond between two like atoms of a non-metal or metalloid to those atoms.", "The remaining notes are on the crystal's structure and ground state.", "In our tests on ten oxides and oxychlorides of divalent Cu, the gap in r²SCAN with a U missed measured ones by 0.4 eV on average, and was from 1.0 too narrow to 0.4 too wide.", "r²SCAN+U can choose the wrong magnetic order, or give one to a crystal that really has none.", "With a U, an order of the d orbitals can distort a crystal far more than it really does."], "caution": "The crystal's structure or ground state is in some doubt; see the notes after the results.", "values": {"mean_charges_e": {"Cu": 0.8, "Ti": 2.39, "O": -1.2}, "charges_of_unlike_sites_e": {"Cu1": 1.2, "Cu2": 0.6}, "mean_basin_volumes_Å3": {"Cu": 13.6, "Ti": 6.8, "O": 11.9}}, "structure": {"cell": {"a": 11.747, "b": 2.941, "c": 5.719, "beta": 106.18}, "sites": [["Cu", "2a", 0, 0, 0], ["Cu", "4i", 0.2643, 0, 0.7093], ["Ti", "2d", 0, 0.5, 0.5], ["O", "4i", 0.1023, 0, 0.6568], ["O", "4i", 0.4279, 0, 0.7797]], "relaxed_in": "r²SCAN+U (U = 3 eV on Cu and 1.4 eV on Ti)", "starting_structure": "a calculated one from the Alexandria database"}, "ground_state": {"method": "r²SCAN+U", "program": "our DFT code", "energy_above_hull_meV_per_atom": 20, "magnetic_order": "ferromagnetic", "kind_of_order_is_decided_in_this_method": false}, "notes_on_the_results": {"notes": ["The remaining notes are on the crystal's structure and ground state.", "The crystal's relaxation began in space group Cm with 8 atoms in the primitive cell, and ended within 0.03 Å of the higher symmetry of space group C2/m.", "The magnetic order is undecided, since an order that lay near or below parallel spins in rougher runs has no final run on this structure."]}, "run_times": {"this_property": ["Our DFT code, r²SCAN+U single point with Bader charges (16 atoms, 240 k-points, spin-polarised): 1.7 min on 16 vCPUs (AMD EPYC)."]}}